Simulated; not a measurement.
{"fragment": "RhCl", "formula": "RhCl", "face": "RhAl(110)", "about": "Part of a network of reactions for the thermal atomic layer deposition of RhAl on itself. The slab was cut from the crystal at rev-vdW-DF2's lattice (a = 2.990 Å), and is 6.4 Å thick, with its lowest 50% of atoms held and Al and Rh outermost. In rev-vdW-DF2 it had the lowest surface energy of 8 endings of 5 low-index faces that aren't polar, each in its smallest cell, at chemical potentials midway between those of the film's equilibria with its two neighbouring solids. In rev-vdW-DF2's tests of this slab with Cl, CO and an adatom, a finer k-mesh than the energies' moved an energy of adsorption by up to 0.04 eV (2.3%), a wider cell (where the site was the same) by 0.009 eV (0.5%), and more held layers by 0.06 eV (3.7%), where the percentages are of those energies' mean size.", "method": "Plane-wave PAW DFT. rev-vdW-DF2 made the structures and vibrations, from starts that learned potentials proposed, and r²SCAN+rVV10, optB88-vdW and RPBE are single points on those structures. optB88-vdW is close kin to rev-vdW-DF2, so their agreement shows little, and RPBE has no dispersion, so it binds large fragments too weakly. A star marks what is adsorbed. Each fragment is alone in its cell on a clean face, where a film that grows is crowded and rough. Energies are electronic, with no zero-point energy unless they say so. The slab is Al32Rh32, with its lowest 32 atoms held, in a cell of 1.01 nm² by 22.5 Å, with a dipole correction. Its k-mesh is 2×2 shifted for structures and 3×3 for energies, which are extrapolated from a Gaussian smearing of 0.2 eV. Each energy had a search for lower electronic states. rev-vdW-DF2's also tested for a magnet, and the other methods have spin only where it found one. Free molecules and solids were relaxed in rev-vdW-DF2 too, in cells and meshes of their own, and each method has one cutoff for them and the slab. Atoms count as bonded within 1.22 times the sum of their covalent radii plus 0.1 Å, and hollows of different stacking aren't told apart. Wavenumbers are with the slab held still, so by the reduced mass the stretch of a bond to one of its atoms is too low, by up to about half where that atom is much the lighter.", "search": "The learned potential PET-MAD relaxed 40 starts, which were made by docking it at random sites. It then tried 16 changes to the lowest. Another learned potential relaxed 48 more starts. DFT relaxed 4 of the proposed structures.", "known_errors": ["Against 9 binding energies of H, O and small molecules on Ru, Rh and Ir, derived from measurements, the mean absolute error was 0.33 eV (29% of the mean size) in rev-vdW-DF2, 0.49 (43%) in r²SCAN+rVV10, 0.33 (29%) in optB88-vdW and 0.29 (25%) in RPBE. In rev-vdW-DF2, all of them were too strong. RPBE's error is mostly that of NH₃ and two alkanes, which it binds too weakly or not at all. In rev-vdW-DF2, 7 differences between them of over 0.2 eV (0.61 on average) were 25% off, and 100% had the right sign. So rev-vdW-DF2 missed our pass mark (0.2 eV and 25%, with differences under 50% off and 85% right in sign). Trends between faces are barely tested. No measured case had a halogen, a precursor or a large ligand, or was on Mo or a compound.", "In all 26 whole reactions that were checked against tabulated enthalpies (of metal halides, carbonyls and RuO₄), all four methods put the way from the gaseous precursor to the film too far uphill, by a mean 1.6 to 1.9 eV a molecule (47% to 57% of the mean size). Their spread doesn't show this error, and how it's shared among the steps is unknown.", "A random 75 early fragments were searched again, about three times as hard and from another seed. In rev-vdW-DF2 that found a state over 0.1 eV lower (3% of a mean formation energy) in 6 of them, by at most 0.8 eV. The larger ones among them had had about 50 to 65 starts on PET-MAD, where later ones have 112."], "first_starts_that_became_something_else_on_PET-MAD": {"Rh* + Cl*": 2}, "formation_energy_eV": {"reaction": "Rh(solid) + HCl(g) → RhCl* + 0.5 H2(g)", "rev-vdW-DF2": -0.15, "r²SCAN+rVV10": -0.25, "optB88-vdW": -0.28, "RPBE": 0.03, "range": "0.31 eV, 175% of their mean size (0.13 eV without RPBE)", "signs": "too near zero to tell"}, "in_rev-vdW-DF2": {"bonded": "Rh to 2 Al and 2 Rh; Cl to 1 Rh", "bonds_to_the_slab_Å": {"Rh1–Al(s)": [2.33, 2.33], "Rh1–Rh(s)": [2.7, 2.86], "Cl2–Rh(s)": [2.52]}, "own_bonds_Å": {"Rh1–Cl2": 2.38}, "bader_charge_e": -1.29, "bader_charges_e": {"Rh1": -0.81, "Cl2": -0.47}, "work_function_eV": {"clean": 5.05, "with_it": 5.17}, "d_band_centre_of_the_bonded_atoms_when_clean_eV": -1.61, "largest_move_of_a_slab_atom_Å": 0.12, "wavenumbers_cm-1": "49 75 137 140 183 248", "poses_and_their_eV_above_it_on_the_structures_mesh": [["Rh to 2 Al and 2 Rh; Cl to 1 Rh", 0.0], ["Rh to 2 Al and 2 Rh; Cl to 1 Rh", 0.05], ["Rh to 2 Al and 2 Rh", 0.05]], "structure_Å": "Rh1 0.00 0.00 1.63; Cl2 -1.84 1.30 2.41; Al(s) 1.04 1.23 -0.05; Al(s) -0.81 -1.39 -0.05; Rh(s) 1.82 -1.29 -0.16; Rh(s) -1.70 1.20 -0.09"}, "run_times": ["a search for a fragment's poses with the learned potential PET-MAD (66 atoms): 84 s on 16 vCPUs (AMD EPYC).", "relaxations with a learned potential, and not DFT (66 atoms): 5 s on one shared H100.", "rev-vdW-DF2 relaxation of a slab, 5 runs (64 to 66 atoms): 21 to 152 s each on 16 vCPUs (AMD EPYC, Intel Xeon).", "rev-vdW-DF2 single point on a slab, with a search for lower electronic states, 3 runs (64 to 66 atoms): 12 to 183 s each on 16 vCPUs (AMD EPYC).", "r²SCAN+rVV10 single point on a slab, with a search for lower electronic states, 2 runs (64 to 66 atoms): 55 to 204 s each on 16 vCPUs (AMD EPYC, Intel Xeon).", "optB88-vdW single point on a slab, with a search for lower electronic states, 2 runs (64 to 66 atoms): 19 to 51 s each on 16 vCPUs (AMD EPYC).", "RPBE single point on a slab, with a search for lower electronic states, 2 runs (64 to 66 atoms): 16 to 111 s each on 16 vCPUs (AMD EPYC, Intel Xeon).", "rev-vdW-DF2 force constants of an adsorbate by finite differences in the DFT code (66 atoms): 324 s on 16 vCPUs (Intel Xeon)."]}